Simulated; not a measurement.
{"formula": "CuBSe2", "space_group": "Pna2_1", "property": "point defect", "of": {"defect": "Be on B's site"}, "method": {"name": "r²SCAN supercell at one k-point, searched from several starting structures in PBEsol, corrected for its size, and set against HSE06's band edges", "program": "VASP 6.6.1, with our DFT code for the band edges and the permittivity, and pydefect 0.10.1 for the correction", "known_error": "Twenty-four acceptors' levels were 0.26 eV from measured ones on average, and mostly too deep; formation energies were 0.5 eV off for Schottky and Frenkel pairs, nearly all in halides, and a like calculation of neutral oxygen vacancies was 0.8 eV off."}, "notes": ["Charges from +1 to −1 were calculated, in a supercell of 64 atoms whose images lie 11.3 Å apart. There, at one mean-value k-point, away from Γ, VASP relaxed eight defect structures with PBEsol, and then, with r²SCAN, the best at each charge that the defect held. A relaxation stops, often at its first step in the second functional, once it is predicted to gain under 4 meV more in the first or 8 meV in the second, and that gain is counted. One that runs out of steps may have up to 50 meV left. The size correction (after Kumagai and Oba) uses a static permittivity of 9.3 to 9.8 by axis.", "The remaining notes are on the crystal's structure and ground state.", "r²SCAN puts Cu's and Ag's filled d levels too high, so such a compound's gap is typically 0.6 to 1.1 eV too narrow, and can close."], "caution": "Some of these results are doubtful; see the notes after them.", "structure": {"cell": {"a": 6.137, "b": 7.381, "c": 5.986}, "sites": [["Cu", "4a", 0.0876, 0.1257, 0], ["B", "4a", 0.0647, 0.6266, 0.0084], ["Se", "4a", 0.0577, 0.6044, 0.6558], ["Se", "4a", 0.1072, 0.144, 0.607]], "relaxed_in": "r²SCAN", "starting_structure": "a calculated one from the Alexandria database"}, "values": {"host_band_gap_eV": 2.6, "stable_charges": [0, -1], "transition_levels": [{"charges": "0/-1", "above_valence_band_eV": 0.07, "below_conduction_band_eV": 2.54, "kind": "shallow acceptor"}], "formation_energy_with_fermi_level_at_valence_band_top_eV": {"0": 0.43, "-1": 0.5}, "formation_energy_with_fermi_level_in_mid_gap_eV": -0.8, "growth_for_these_energies": {"favours_the_defect": "most", "chemical_potentials_from_elements_at_0_K_eV": {"Be": -1.77, "B": -0.37}, "in_equilibrium_with": ["the phases into which the crystal would decompose, in its place", "solid BSe from our own calculations", "solid BeSe from the Materials Project"]}}, "ground_state": {"method": "r²SCAN", "program": "our DFT code", "energy_above_hull_meV_per_atom": 44, "magnetic_order": "none"}, "notes_on_the_results": {"notes": ["Aligned by the mean electrostatic potential, HSE06's valence-band top lies 0.55 eV below r²SCAN's, and its conduction-band bottom 0.19 eV above r²SCAN's, whose gap is 1.86 eV with the supercell's settings. Unless it is said below, a deep level stays put while those edges move, so its depth changes by that edge's shift.", "The level (0/−1) is shallow: no deeper state of its hole was found by a search that began in PBEsol, and a hydrogen-like model with a calculated band mass of 0.45 free-electron masses binds it by roughly 0.068 eV.", "At a charge of −1, it has 4 Se at 2.17 to 2.21 Å, where B had 4 Se at 2.06 to 2.12 Å.", "These energies put the crystal 44 meV per atom above its competing phases of other formulas, so it is taken as level with them, which narrows the chemical potentials' range or fixes them.", "With the Fermi level less than 2.10 eV below the conduction-band bottom its energy is below zero, so it would form until it had pushed the Fermi level back.", "Only the nearest neighbours are listed, so longer bonds may be left out. HSE06 often makes so wide a gap too narrow, by a few tenths of an eV or, in the widest, by over 2 eV, so levels may lie further from one edge or both than is given, and one just inside the true gap may be missed. The edges' error also passes into the formation energies of charged states, and of those with a shallow or localised carrier.", "Another form of this crystal is 2 meV per atom lower, so this one may be unstable to a distortion that this supercell can't hold."]}, "run_times": {"this_property": ["Our DFT code, r²SCAN single point (16 atoms, 36 k-points): 13 s on 4 vCPUs (AMD EPYC).", "Our DFT code, HSE06 single point with band energies (16 atoms, 32 k-points, bands at 4 k-points): 2.3 min on 16 vCPUs (AMD EPYC).", "Our DFT code, r²SCAN single point with band energies (16 atoms, 64 k-points, bands at 4 k-points): 21 s on 4 vCPUs (AMD EPYC).", "Our DFT code, r²SCAN DFPT Γ-point phonons, permittivity and Born charges with their ground state (16 atoms, 72 k-points, further k-points of its own for the field's response): 2.1 min on 16 vCPUs (AMD EPYC).", "pydefect, finite-size charge corrections, 7 runs: 2 s each on 4 vCPUs (AMD EPYC), summing to 14 s.", "Its runs, timed or not, include those on the perfect crystal, and any on an element, but not those behind its hull of competing phases."]}}